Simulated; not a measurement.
{"formula": "Ni8Te", "space_group": "I4/mmm", "property": "magnetocrystalline anisotropy and orbital moments", "method": {"name": "r²SCAN with spin–orbit coupling, in the projected form, by second variation, summed by tetrahedra, without the spins' canting", "program": "dft", "known_error": "On 20 ferromagnetic metals in our tests, given their measured structures and orders, it had the measured easy direction for 16 and the anisotropy constant within a factor of two for 10, but another order can reverse its sign. r²SCAN has no unique form for spins that can tilt. On 60 random magnets with small cells, in the DFT code but with smearing, older PAW data and coarser k-meshes, the spin–orbit part in its multicollinear form, which we trust less, differed from the projected form's by a median of 21%, and had the other sign for 6."}, "notes": ["The anisotropy is for 0 K, and includes the dipolar energy. We haven't tested the orbital moments against measurements.", "An element's sites are numbered as they come in the structure.", "The remaining notes are on the crystal's structure and ground state.", "r²SCAN can give a metal moments that are too large, or that the real one lacks, and can choose the wrong order."], "structure": {"cell": {"a": 7.572, "c": 3.609}, "sites": [["Ni", "8h", 0.3276, 0.3276, 0], ["Ni", "8i", 0.3406, 0, 0], ["Te", "2a", 0, 0, 0]], "relaxed_in": "r²SCAN", "starting_structure": "a calculated one from the Alexandria database"}, "values": {"anisotropy_constant_MJ_per_m3": -0.62, "anisotropy_energy_meV_per_magnetic_atom": -0.05, "easy_plane_at_right_angles_to": "c", "direction_is_clear_of_the_k_point_error": true, "field_that_turns_it_out_of_the_plane_T": 3.5, "spin_magnetisation_T": 0.44, "orbital_moments_μB": {"spins along c": {"Ni1": 0.036, "Ni2": 0.041, "Te": -0.003}, "spins along a": {"Ni1": 0.028, "Ni2": 0.046, "Te": -0.006}}}, "ground_state": {"method": "r²SCAN", "program": "dft", "energy_above_hull_meV_per_atom": 119, "magnetic_order": "ferromagnetic"}, "notes_on_the_results": {"notes": ["Spin–orbit coupling is added to the collinear state by second variation. In r²SCAN the spin moments within atomic spheres are Ni1 0.44, Ni2 0.65 μB.", "The spins lie in the plane at right angles to c. Along c they cost 0.050 meV per magnetic atom more, so K = −0.62 MJ/m³, to within about 0.13 from the k-points and how they are summed.", "In meV per magnetic atom, the energy along a less that along c is made of −0.057 from spin–orbit coupling in second variation with smearing, +0.006 from removing the smearing and +0.000 from the dipolar fields between the atoms (without a sample's shape). Half the change in each element's spin–orbit energy is Ni −0.050, Te −0.008. That splits what two elements cause together equally between them, and would add up to the first part if second order were exact.", "Orbital moments are means over a site's atoms, projected on orthogonalised (Löwdin) atomic orbitals, in second variation, and positive where parallel to the atom's spin.", "As a magnet it has no easy axis, and so no magnetic hardness.", "The dipolar part is summed over the spin density of the run without spin–orbit coupling. It leaves out each atom's field on itself, taking an atom to be all the points that lie nearest to it.", "In its projected form, r²SCAN sees the spin density only along the direction that is being tested, so a tilt of the spins away from that direction has no exchange field. Symmetry lets the spins cant when they lie along some of these directions. The projected form leaves out the energy of that canting, which can exceed the whole anisotropy, and reverse its sign.", "The finest k-mesh has 2,880 points. The directions' energies are summed on it by tetrahedra, which have no smearing but converge more slowly with the k-mesh. The density, the spin and orbital moments and the elements' shares have a Gaussian smearing of 0.1 eV. The PAW data and the cutoff, of 528 eV, are the defaults of the DFT code."]}, "run_times": {"this_property": ["r²SCAN single point (9 atoms, 360 k-points, spin-polarised): 43 s on 4 vCPUs (Intel Xeon).", "NumPy and SciPy, dipolar sum over the spin density: 10 s on 4 vCPUs (Intel Xeon).", "r²SCAN single point with force-theorem magnetic anisotropy, continued from the converged state (9 atoms, 360 k-points, 2,880-point k-mesh for the non-self-consistent bands, spin-polarised): 5.9 min on 4 vCPUs (Intel Xeon).", "Together these used 27 vCPU-minutes."]}}